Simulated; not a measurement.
{"formula": "VCoNiRh", "space_group": "Pmmm", "property": "Bader charges", "method": {"name": "r²SCAN, with Bader's analysis of the density", "program": "our DFT code", "known_error": "In our tests on over 100 crystals, our DFT code's and VASP's mean charges of an element differed by 0.01 e in the median, and by about 0.3 e at most, in perchlorates, where our DFT code's match a calculation with all the electrons."}, "notes": ["A Bader charge is not an oxidation state: in a salt it's usually smaller, and in an alloy it also counts how the atoms share the space.", "Our own script averages the atoms' charges, and gives any maximum of the density on a bond between two like atoms of a non-metal or metalloid to those atoms.", "Electrons between the atoms, as in an electride, count as an atom's unless the density has a maximum there.", "The remaining notes are on the crystal's structure and ground state.", "r²SCAN puts the magnetic metals Cr, Fe and Co too low in energy beside many of their compounds, so one that has been made can seem unstable, most of all where that element is among its competing phases.", "r²SCAN can give a metal moments that are too large, or that the real one lacks, and can choose the wrong order."], "values": {"mean_charges_e": {"V": 1.18, "Co": -0.09, "Ni": -0.31, "Rh": -0.78}, "mean_basin_volumes_Å3": {"V": 9.2, "Co": 11.3, "Ni": 11.6, "Rh": 15.6}}, "structure": {"cell": {"a": 3.582, "b": 3.634, "c": 3.665}, "sites": [["V", "1a", 0, 0, 0], ["Co", "1d", 0.5, 0, 0.5], ["Ni", "1g", 0, 0.5, 0.5], ["Rh", "1f", 0.5, 0.5, 0]], "relaxed_in": "r²SCAN", "starting_structure": "a calculated one from the Alexandria database"}, "ground_state": {"method": "r²SCAN", "program": "our DFT code", "energy_above_hull_meV_per_atom": 13, "magnetic_order": "ferrimagnetic"}, "run_times": {"this_property": ["Our DFT code, r²SCAN single point with Bader charges (4 atoms, 4,394 k-points, spin-polarised): 55 s on 16 vCPUs (AMD EPYC)."]}}